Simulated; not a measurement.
{"formula": "La2Ag2O2TeSe", "space_group": "P4mm", "property": "Seebeck coefficient against doping and temperature", "of": {"carriers": "holes"}, "method": {"name": "Boltzmann equation at a constant relaxation time, on r²SCAN's bands with spin–orbit coupling", "program": "The DFT code and BoltzTraP2 26.3.1", "known_error": "In our only tests with gaps over 1 eV in r²SCAN, on three oxides and TiCoSb, whose gaps reach 2.2 eV, it fell short of all 14 measured coefficients, typically by a third. Our checks add no k-points between the lines that a note describes, so a value can occasionally be off by several times what they show, above all where many bands cross near an edge, as in a supercell."}, "notes": ["Each mass is that of one parabolic band with as many holes and the same conductivity or Seebeck coefficient.", "The values without an axis are for grains of all orientations side by side.", "While one sign of carrier conducts, the coefficient depends on how the relaxation time changes with energy, and not on its length. The second set of values has scattering in proportion to the density of states, which in doped crystals missed measurements by more, nearly always falling short, and sometimes had the wrong sign.", "Doping only moves the Fermi level in the static crystal's bands, which is crude at 10²¹ per cm³. Phonon drag and polarons are left out, and whether the crystal can be so doped or so heated isn't calculated.", "The remaining notes are on the crystal's structure and ground state.", "r²SCAN puts Cu's and Ag's filled d levels too high, so such a compound's gap is typically 0.6 to 1.1 eV too narrow, and can close.", "With spin–orbit coupling a gap in r²SCAN is usually too narrow, so it needn't be nearer the real one than the gap without."], "structure": {"cell": {"a": 4.183, "c": 9.701}, "sites": [["Ag", "2c", 0.5, 0, 0], ["La", "1a", 0, 0, 0.3555], ["La", "1b", 0.5, 0.5, 0.5995], ["O", "2c", 0.5, 0, 0.4788], ["Te", "1a", 0, 0, 0.7943], ["Se", "1b", 0.5, 0.5, 0.1888]], "relaxed_in": "r²SCAN", "starting_structure": "a calculated one from the Open Quantum Materials Database"}, "values": {"net_doping_per_cm3": [1e+18, 1e+19, 1e+20, 1e+21], "seebeck_coefficient_microvolt_per_K": {"300 K": [429, 239, 102, 46], "600 K": [556, 362, 191, 92], "900 K": [642, 446, 261, 125]}, "seebeck_coefficient_with_scattering_by_density_of_states_microvolt_per_K": {"300 K": [360, 170, 33, 2], "600 K": [461, 266, 96, 21], "900 K": [533, 336, 153, 48]}, "seebeck_coefficient_by_axis_microvolt_per_K": {"a": {"300 K": [430, 241, 104, 48], "600 K": [560, 365, 194, 94], "900 K": [646, 450, 265, 128]}, "c": {"300 K": [416, 225, 75, 15], "600 K": [519, 324, 149, 33], "900 K": [586, 389, 203, 58]}}, "conductivity_over_relaxation_time_1e18_per_ohm_m_s": {"300 K": [0.05, 0.48, 3.9, 25], "600 K": [0.038, 0.38, 3.4, 24], "900 K": [0.031, 0.31, 2.9, 23]}, "conductivity_over_relaxation_time_by_axis_1e18_per_ohm_m_s": {"a": {"300 K": [0.067, 0.65, 5.3, 35], "600 K": [0.053, 0.52, 4.7, 35], "900 K": [0.044, 0.44, 4.1, 33]}, "c": {"300 K": [0.015, 0.15, 0.98, 3.4], "600 K": [0.0097, 0.095, 0.74, 3.0], "900 K": [0.0064, 0.063, 0.54, 2.5]}}, "undoped_seebeck_coefficient_microvolt_per_K": {"900 K": -248}, "undoped_seebeck_coefficient_with_scattering_by_density_of_states_microvolt_per_K": {"900 K": -666}, "undoped_seebeck_coefficient_by_axis_microvolt_per_K": {"a": {"900 K": -97}, "c": {"900 K": -754}}, "undoped_conductivity_over_relaxation_time_1e18_per_ohm_m_s": {"900 K": 0.00045}, "undoped_conductivity_over_relaxation_time_by_axis_1e18_per_ohm_m_s": {"a": {"900 K": 0.00052}, "c": {"900 K": 0.00031}}, "undoped_carriers_of_each_sign_per_cm3": {"900 K": 5000000000000000.0}, "fermi_level_below_the_valence_band_top_eV": {"300 K": [-0.06, 0.0, 0.1, 0.31], "600 K": [-0.2, -0.07, 0.07, 0.29], "900 K": [-0.36, -0.18, 0.01, 0.27]}, "conductivity_mass_in_electron_masses": {"300 K": [0.56, 0.58, 0.73, 1.1], "600 K": [0.73, 0.75, 0.84, 1.2], "900 K": [0.9, 0.9, 0.96, 1.2]}, "seebeck_mass_in_electron_masses": {"300 K": [0.6, 0.62, 0.79, 1.6], "600 K": [0.81, 0.83, 0.95, 1.6], "900 K": [1.1, 1.1, 1.2, 1.6]}, "highest_power_factor_over_relaxation_time_1e10_W_per_m_K2_s": {"300 K": 5.3, "600 K": 20, "900 K": 36}, "doping_at_that_power_factor_per_cm3": {"300 K": 1e+21, "600 K": 1e+21, "900 K": 1e+21}, "seebeck_coefficient_at_that_power_factor_microvolt_per_K": {"300 K": 46, "600 K": 92, "900 K": 125}, "with_a_coefficient_of_at_least_100_microvolt_per_K": {"highest_power_factor_over_relaxation_time_1e10_W_per_m_K2_s": {"300 K": 4.0, "600 K": 19}, "doping_at_that_power_factor_per_cm3": {"300 K": 1e+20, "600 K": 7e+20}, "seebeck_coefficient_at_that_power_factor_microvolt_per_K": {"300 K": 100, "600 K": 101}}, "gap_of_these_bands_eV": 1.45}, "ground_state": {"method": "r²SCAN", "program": "dft", "energy_above_hull_meV_per_atom": 3, "magnetic_order": "none"}, "notes_on_the_results": {"notes": ["The bands have a gap of 1.45 eV, against a gap of 1.64 eV without spin–orbit coupling. r²SCAN puts empty f bands too low and filled ones too high, so these results would be unreliable if the narrow f bands of La lay near a band edge, which this calculation doesn't tell.", "Within 0.3 eV of their top, the valence bands have maxima at Γ (one valley).", "The sums count the calculated bands' states within 1.2 eV of the band edges, with BoltzTraP2's limit on the Fermi function's argument (fd._FD_XMAX) set to 60. For the second set, our script finds the mean squared velocity at each energy in bins of 0.005 meV, on up to eight randomly shifted k-meshes.", "BoltzTraP2 interpolated the bands from 525 k-points that symmetry leaves distinct, and misses further points near the edges by about 1 meV. The crystal's lattice planes lie up to 9.7 Å apart, so each k-point near a band edge was put on a line of 16 across the zone, at right angles to those planes. As a check, the sums were repeated with lines of half as many, and with a Fourier series that is smoother from one line to the next, each time with other random shifts. That changes the given tables of Seebeck coefficients and conductivities by 1% or less, with a coefficient's size taken as at least 86 μV/K and at most 500.", "The undoped values hang on the gap, and the coefficient above all on the assumption that electrons and holes have the same relaxation time. At 900 K they hold only for a perfect crystal, since a real one's defects can outnumber so few carriers. At 300 and 600 K so few carriers cross the gap that they aren't given.", "The highest power factor is sought among the dopings of 10¹⁷ to 10²¹ per cm³ that give the coefficient the carriers' own sign, and leave the Fermi level within 0.5 eV of the gap. At 300, 600 and 900 K it is still rising at one of those limits. At 300 and 600 K its coefficient is under 100 μV/K in size, so the carriers' own conduction of heat would leave a poor thermoelectric."]}, "run_times": {"this_property": ["r²SCAN+SOC single point with band energies, 3 runs (8 atoms, 64 k-points): from 12 s (bands at 40 k-points) to 31 s (bands at 71 k-points) on 16 vCPUs, summing to 59 s.", "r²SCAN+SOC single point with band energies, 2 runs (8 atoms, 64 k-points, bands at 199 k-points): 3.1 to 15 min each on 4 vCPUs (Intel Xeon).", "BoltzTraP2, band interpolation and Boltzmann transport, 3 runs (8 atoms, 10 bands): from 18 s to 24 s (both of those: 525 irreducible k-points) on 4 vCPUs (AMD EPYC), summing to 63 s.", "BoltzTraP2, band interpolation and search for valleys (8 atoms, 10 bands, 133 irreducible k-points): 3 s on 4 vCPUs (AMD EPYC).", "Together these used 91 vCPU-minutes."]}}